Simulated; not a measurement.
{"formula": "PaSn2Br8", "space_group": "C2/m", "property": "magnetic ground state among collinear orders", "method": {"name": "r²SCAN+rVV10", "program": "dft", "known_error": "On compounds of Ce, Yb and the actinides in our tests, it told rightly whether a magnet has a net moment or is an antiferromagnet in 29 of 41, and gave moments to 30 of 43 that have no magnetic order. Its competing phases and elements may have used any of our builds. Put on one zero, their energies agreed within 0.13 meV per atom in nine of ten, but about one magnetic run in fifty ended in another state."}, "notes": ["The moments are spins alone, and a site's is that within a sphere whose radius is about 0.4 of its atom's shortest bond.", "The values with spin–orbit coupling rest on a further run, with no atom moved and the spins started along c. All the others leave it out.", "Few compounds of Pa have been made, so a missing competing phase is likelier than usual.", "A partly filled 5f shell has several states in r²SCAN, and a calculation can end in one that is up to 0.1 eV per atom above the lowest, with another gap and another ranking of the magnetic orders.", "The moments on protactinium are the spins alone, without the orbital moment, which opposes the spin and is usually as large or larger. The real moments on protactinium, and their order, may be quite different, or they may vanish.", "r²SCAN puts the filled 5f levels of protactinium too high and the empty ones too low, so the real gap may be much wider than r²SCAN's, as it was by 1.5 to 2 eV in our tests of three dioxides.", "With spin–orbit coupling a gap in r²SCAN+rVV10 is usually too narrow, so it needn't be nearer the real one than the gap without."], "caution": "Some of these results are doubtful; see the notes after them.", "structure": {"cell": {"a": 13.406, "b": 7.217, "c": 8.008, "beta": 91.34}, "sites": [["Pa", "2a", 0, 0, 0], ["Sn", "4i", 0.1349, 0, 0.4985], ["Br", "4i", 0.194, 0, 0.8834], ["Br", "4i", 0.3133, 0, 0.384], ["Br", "8j", 0.0571, 0.2584, 0.2479]], "relaxed_in": "r²SCAN+rVV10", "starting_structure": "a calculated one from the Alexandria database"}, "values": {"magnetic_order": "ferromagnetic", "kind_of_order_is_decided_in_this_method": false, "net_moment_μB_per_formula_unit": 1.0, "magnetisation_T": 0.03, "site_moments_μB": {"Pa": 0.97}, "with_spin_orbit": {"sizes_of_spin_moments_μB": {"Pa": 0.89}, "net_spin_moment_μB_per_formula_unit": 0.94}, "without_it_on_the_same_k_points": {"sizes_of_spin_moments_μB": {"Pa": 0.97}, "net_spin_moment_μB_per_formula_unit": 1.0}, "list_of_orders": [{"order": "spins opposed in all of the Pa–Pa pairs at 7.22 Å, half at 7.61 Å and none at 8.01 Å", "energy_meV_per_magnetic_atom": -0.1}, {"order": "spins opposed in none of the Pa–Pa pairs at 7.22 Å, all at 7.61 Å and none at 8.01 Å", "energy_meV_per_magnetic_atom": 0.0}, {"order": "spins opposed in all of the Pa–Pa pairs at 7.22 Å, half at 7.61 Å and all at 8.01 Å", "energy_meV_per_magnetic_atom": 0.0}, {"order": "parallel spins", "energy_meV_per_magnetic_atom": 0}]}, "ground_state": {"method": "r²SCAN+rVV10", "program": "dft", "energy_above_hull_meV_per_atom": 60}, "notes_on_the_results": {"notes": ["By their coarse meshes of k-points, the list's energies can be several meV off.", "The magnetic order is undecided, since the lowest states are too close to rank with confidence. One of them has opposed spins and no net moment, and the values are for another. The spins lie 7.2 Å or more apart and hardly couple, so they would be paramagnetic at all but the lowest temperatures.", "No state is clearly lower than this one, of those found from seven collinear starts. The list's distances and energies, per Pa, are from rougher runs with fewer k-points, on the structure relaxed from parallel spins. With the full k-points, and relaxed only where that promised a gain, the best other state lies 0.1 meV per Pa lower. That is so slight that parallel spins are shown by convention. The list leaves out further states, from +0.1 up."]}}